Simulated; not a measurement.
{"formula": "TaSbS4", "space_group": "P2/m", "property": "electric field gradients and quadrupole couplings", "method": {"name": "r²SCAN+rVV10", "program": "dft", "known_error": "In our tests on 74 crystals, 83 quadrupole couplings of various elements lay typically 10% from the measured ones, and within 25% four times in five, though small ones can be far off."}, "notes": ["The gradients are for atoms at rest. Vzz is the tensor's principal value of largest size. A coupling is the size of eQVzz/h, for the isotope's tabulated quadrupole moment Q (Stone, IAEA, INDC(NDS)-0833, 2021). A site's number counts its element's sites in the structure's order.", "Spin–orbit coupling is left out, which can move the gradients at and beside Ta and Sb. In our tests it moved some heavy elements' by next to nothing, and Bi's in Bi₂Se₃ by over half."], "caution": "Some of these results are doubtful; see the notes after them.", "structure": {"cell": {"a": 6.544, "b": 3.587, "c": 6.29, "beta": 110.56}, "sites": [["Ta", "1a", 0, 0, 0], ["Sb", "1e", 0.5, 0.5, 0], ["S", "2m", 0.218, 0, 0.7566], ["S", "2n", 0.2354, 0.5, 0.2375]], "relaxed_in": "r²SCAN+rVV10", "starting_structure": "a calculated one from the Alexandria database"}, "values": {"sites": {"Ta": {"Vzz_1e21_V_per_m2": -18.5, "asymmetry": 0.28, "isotope": "181Ta", "quadrupole_coupling_size_MHz": 1417, "highest_NQR_line_MHz": 301}, "Sb": {"Vzz_1e21_V_per_m2": 4.16, "asymmetry": 0.37, "Vzz_axis": "at 68° to its shortest bond (to S)", "isotope": "121Sb", "quadrupole_coupling_size_MHz": 54.7, "highest_NQR_line_MHz": 16.0}, "S1": {"Vzz_1e21_V_per_m2": -8.14, "asymmetry": 0.42, "isotope": "33S", "quadrupole_coupling_size_MHz": 13.7, "highest_NQR_line_MHz": 7.03}, "S2": {"Vzz_1e21_V_per_m2": 5.77, "asymmetry": 0.6, "isotope": "33S", "quadrupole_coupling_size_MHz": 9.68, "highest_NQR_line_MHz": 5.12}}}, "ground_state": {"method": "r²SCAN+rVV10", "program": "dft", "energy_above_hull_meV_per_atom": 31, "magnetic_order": "none"}, "notes_on_the_results": {"notes": ["By Löwdin's projections, Sb's p orbital along the axis of Vzz holds 0.75 electrons, and the two across it 0.77 each on average. These counts move charge from anions to cations, so they compare only between sites with like neighbours, and to about 0.03 electron. In our tests an imbalance of under 0.2 electron followed the gradient poorly.", "At Ta, S1 and S2, a coarser mesh of k-points may change the gradient by up to a quarter, or by 0.04 × 10²¹ V/m² where it is small."]}, "run_times": {"this_property": ["r²SCAN+rVV10 single point with electric field gradients, 2 runs (6 atoms): 12 s (1,296 k-points) and 18 s (2,860 k-points) on 16 vCPUs (AMD EPYC).", "r²SCAN+rVV10 single point (6 atoms, 616 k-points): 9 s on 16 vCPUs (AMD EPYC).", "Together these used 10 vCPU-minutes."]}}